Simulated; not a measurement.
{"formula": "ScMg2Pt9", "space_group": "P4/mmm", "property": "relaxed structure and formation energy", "method": {"name": "r²SCAN", "program": "our DFT code", "known_error": "On alloys and other crystals with few anions or none in our tests, it missed measured formation enthalpies by 0.05 eV per atom and volumes by 1.5% on average. Its competing phases and elements may have used any of our builds. Put on one zero, their energies agreed within 0.13 meV per atom in nine of ten, but about one magnetic run in fifty ended in another state."}, "notes": ["A learned potential took the relaxation's first steps, and DFT finished it. No distortion of lower symmetry was looked for, except any that an order of spins or orbitals brings, so the crystal may be unstable against one.", "The values with spin–orbit coupling rest on a further run, with no atom moved. All the others leave it out. In our tests on six compounds, our DFT code and VASP differed by 0.01 eV per atom on average in the coupling's effect on the formation energy.", "The hull is built from a list of measured and predicted phases of these elements, in the same method. Most of those were relaxed by a learned potential and then loosely by DFT, which in a few left the potential's cell as it was.", "In our tests the cohesive energies of 22 transition metals missed by 0.4 eV per atom on average, and a compound carries its elements' errors in proportion.", "The states at the Fermi level are averaged over about 0.1 eV.", "A label such as Pt1 counts that element's sites, in the structure's order.", "The formation energy is relative to hcp Sc (ferromagnetic in r²SCAN, unlike the real metal; the moments lower that metal by about 40 meV per Sc atom), hcp Mg and fcc Pt.", "Our list of phases has no other structure of this formula, so none was compared."], "structure": {"cell": {"a": 3.946, "c": 11.826}, "sites": [["Sc", "1a", 0, 0, 0], ["Mg", "2g", 0, 0, 0.3359], ["Pt", "1c", 0.5, 0.5, 0], ["Pt", "2e", 0, 0.5, 0.5], ["Pt", "2h", 0.5, 0.5, 0.3342], ["Pt", "4i", 0, 0.5, 0.1689]], "relaxed_in": "r²SCAN", "before_relaxation": {"source": "a calculated one from the Alexandria database", "space_group": "P4/mmm", "cell": {"a": 3.978, "c": 11.913}, "sites": [["Sc", "1a", 0, 0, 0], ["Mg", "2g", 0, 0, 0.3363], ["Pt", "1c", 0.5, 0.5, 0], ["Pt", "2e", 0, 0.5, 0.5], ["Pt", "2h", 0.5, 0.5, 0.334], ["Pt", "4i", 0, 0.5, 0.1688]]}}, "values": {"formation_energy_eV_per_atom": -0.791, "energy_above_hull_meV_per_atom": 1, "cohesive_energy_eV_per_atom": 5.67, "band_gap_eV": 0.0, "states_at_fermi_level_per_eV_per_atom": 0.81, "unenhanced_sommerfeld_coefficient_mJ_per_K2_per_mol_of_atoms": 1.9, "density_g_per_cm3": 16.68, "volume_Å3_per_atom": 15.35, "magnetic_order": "none", "formation_energy_with_spin_orbit_eV_per_atom": -0.759, "band_gap_with_spin_orbit_eV": 0.0, "states_at_fermi_level_with_spin_orbit_per_eV_per_atom": 0.8, "dimensions_of_bonding": 3, "is_polar": false, "nearest_neighbours_Å": {"Mg–Pt": 2.77, "Pt–Pt": 2.78, "Sc–Pt": 2.79}, "neighbours": {"Sc": "12 Pt (4 at 2.79 and 8 at 2.81 Å) [cuboctahedron]", "Mg": "12 Pt (4 at 2.77 and 8 at 2.79 Å) [cuboctahedron]", "Pt1": "4 Sc at 2.79 Å and 8 Pt at 2.81 Å [cuboctahedron]", "Pt2": "4 Mg at 2.77 Å and 8 Pt (4 at 2.78 and 4 at 2.79 Å) [cuboctahedron]", "Pt3": "8 Pt at 2.78 Å and 4 Mg at 2.79 Å [cuboctahedron]", "Pt4": "8 Pt (2 at 2.78, 4 at 2.79 and 2 at 2.81 Å), 2 Mg at 2.79 Å and 2 Sc at 2.81 Å [cuboctahedron]"}, "shortest_distances_of_other_pairs_Å": {"Mg–Mg": 3.88, "Sc–Sc": 3.95, "Sc–Mg": 3.97}, "lowest_mixture_of_other_formulas": [{"formula": "ScMg4Pt15", "space_group": "P4/mmm", "share_of_atoms": 0.556, "formation_energy_eV_per_atom": -0.724, "structure_is_by_analogy": true}, {"formula": "ScMgPt6", "space_group": "P4/mmm", "share_of_atoms": 0.444, "formation_energy_eV_per_atom": -0.877, "structure_is_from": "Alexandria"}], "energy_above_that_mixture_meV_per_atom": 1}, "notes_on_the_results": {"notes": ["The relaxed crystal is itself among the listed phases, one from Alexandria.", "No lower state came from starting with parallel or opposed spins."]}, "run_times": {"relaxation_and_ground_state": ["The learned potential PET-MAD, first guess at the structure, which DFT may not use (12 atoms): 11 s on 4 vCPUs (AMD EPYC).", "Our DFT code, r²SCAN single point, 12 runs (12 atoms): from 7 s (243 k-points, light settings) to 21 s (243 k-points, spin-polarised, light settings) on 4 vCPUs, summing to 3.0 min.", "Our DFT code, r²SCAN single point, 2 runs (12 atoms, 243 k-points, spin-polarised, light settings): 10 to 13 s each on 16 vCPUs (AMD EPYC).", "Our DFT code, r²SCAN relaxation (12 atoms, 196 k-points, 5 steps): 10 s on 16 vCPUs (AMD EPYC).", "Our DFT code, r²SCAN single point with band energies (12 atoms, 256 k-points, bands at 126 k-points): 11 s on 16 vCPUs (AMD EPYC).", "Our DFT code, r²SCAN single point with density of states (12 atoms, 128 k-points, 1,024-point k-mesh for the density of states): 11 s on 16 vCPUs (AMD EPYC).", "Our DFT code, r²SCAN+SOC single point with density of states (12 atoms, 128 k-points, 1,024-point k-mesh for the density of states): 27 s on 16 vCPUs (AMD EPYC).", "Together these used 35 vCPU-minutes."]}}